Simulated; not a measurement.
{"formula": "Ca2Rh3Ga5", "space_group": "Ibam", "property": "relaxed structure and formation energy", "method": {"name": "r²SCAN", "program": "dft", "known_error": "On alloys and other crystals with few anions or none in our tests, it missed measured formation enthalpies by 0.05 eV per atom and volumes by 1.5% on average. Its competing phases and elements may have used any of our builds. Put on one zero, their energies agreed within 0.13 meV per atom in nine of ten, but about one magnetic run in fifty ended in another state."}, "notes": ["A learned potential took the relaxation's first steps, and DFT finished it. No distortion of lower symmetry was looked for, except any that an order of spins or orbitals brings, so the crystal may be unstable against one.", "The hull is built from a list of measured and predicted phases of these elements, in the same method. Most of those were relaxed by a learned potential and then loosely by DFT, which in a few left the potential's cell as it was.", "In our tests the cohesive energies of 22 transition metals missed by 0.4 eV per atom on average, and a compound carries its elements' errors in proportion.", "The states at the Fermi level are averaged over about 0.1 eV.", "A label such as Rh1 counts that element's sites, in the structure's order.", "The formation energy is relative to fcc Ca, fcc Rh and α-Ga.", "Our list of phases has no other structure of this formula, so none was compared."], "values": {"formation_energy_eV_per_atom": -0.72, "energy_above_hull_meV_per_atom": 1, "cohesive_energy_eV_per_atom": 4.19, "band_gap_eV": 0.0, "states_at_fermi_level_per_eV_per_atom": 0.53, "unenhanced_sommerfeld_coefficient_mJ_per_K2_per_mol_of_atoms": 1.26, "density_g_per_cm3": 6.81, "volume_Å3_per_atom": 17.97, "magnetic_order": "none", "dimensions_of_bonding": 3, "is_polar": false, "nearest_neighbours_Å": {"Rh–Ga": 2.47, "Ca–Rh": 3.0}, "neighbours": {"Ca": "4 Rh (1 at 3.00, 2 at 3.22 and 1 at 3.26 Å) and 10 Ga at 3.08 to 3.48 Å", "Rh1": "6 Ga (4 at 2.52 and 2 at 2.60 Å) and 2 Rh at 2.88 Å", "Rh2": "5 Ga (1 at 2.47, 2 at 2.50 and 2 at 2.52 Å) and 4 Ca (1 at 3.00, 2 at 3.22 and 1 at 3.26 Å)", "Ga1": "4 Rh at 2.50 Å, 2 Ga at 2.88 Å and 4 Ca at 3.22 Å", "Ga2": "3 Rh (2 at 2.52 and 1 at 2.60 Å), 4 Ga (2 at 2.72 and 2 at 2.88 Å) and 4 Ca (2 at 3.12 and 2 at 3.28 Å)", "Ga3": "3 Rh (1 at 2.47 and 2 at 2.52 Å), 2 Ga at 2.72 Å and 4 Ca (1 at 3.08, 2 at 3.11 and 1 at 3.48 Å)"}, "shortest_distances_of_other_pairs_Å": {"Ca–Ca": 3.98}, "lowest_mixture_of_other_formulas": [{"formula": "CaRh2Ga3", "space_group": "P6/mmm", "share_of_atoms": 0.6, "formation_energy_eV_per_atom": -0.723, "structure_is_by_analogy": true}, {"formula": "CaRhGa2", "space_group": "Pnma", "share_of_atoms": 0.4, "formation_energy_eV_per_atom": -0.718, "structure_is_from": "OQMD"}], "energy_above_that_mixture_meV_per_atom": 1}, "structure": {"cell": {"a": 9.752, "b": 12.779, "c": 5.769}, "sites": [["Ca", "8j", 0.2269, 0.356, 0], ["Rh", "4a", 0, 0, 0.25], ["Rh", "8j", 0.081, 0.6476, 0], ["Ga", "4b", 0.5, 0, 0.25], ["Ga", "8g", 0, 0.2034, 0.25], ["Ga", "8j", 0.1793, 0.0862, 0]], "relaxed_in": "r²SCAN", "before_relaxation": {"source": "a calculated one from the Alexandria database", "space_group": "Ibam", "cell": {"a": 9.823, "b": 12.939, "c": 5.802}, "sites": [["Ca", "8j", 0.2259, 0.354, 0], ["Rh", "4a", 0, 0, 0.25], ["Rh", "8j", 0.0798, 0.6493, 0], ["Ga", "4b", 0.5, 0, 0.25], ["Ga", "8g", 0, 0.2016, 0.25], ["Ga", "8j", 0.1829, 0.0833, 0]]}}, "notes_on_the_results": {"notes": ["The relaxed crystal is itself among the listed phases, one from Alexandria.", "No lower state came from starting with parallel or opposed spins."]}, "run_times": {"relaxation_and_ground_state": ["The learned potential PET-MAD, first guess at the structure, which DFT may not use (20 atoms): 15 s on 4 vCPUs (AMD EPYC).", "r²SCAN single point, 3 runs (20 atoms): from 19 s (128 k-points, light settings) to 28 s (32 k-points, spin-polarised) on 4 vCPUs, summing to 74 s.", "r²SCAN single point, 9 runs: from 9 s (20 atoms, 96 k-points, spin-polarised, light settings) to 36 s (40 atoms, 64 k-points, spin-polarised, light settings) on 16 vCPUs, summing to 3.0 min.", "r²SCAN relaxation (20 atoms, 135 k-points, 6 steps): 17 s on 16 vCPUs (AMD EPYC).", "r²SCAN single point with band energies (20 atoms, 135 k-points, bands at 122 k-points): 29 s on 16 vCPUs (Intel Xeon).", "Together these used 66 vCPU-minutes."]}}